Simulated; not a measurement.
{"formula": "Sc2CoNiAl", "space_group": "Imm2", "property": "plasma frequency and Fermi velocity", "method": {"name": "r²SCAN", "program": "The DFT code and BoltzTraP2 26.3.1", "known_error": "In our tests on 28 metals, its plasma frequencies missed the measured ones by 13% in the median and were mostly too high, most of all in the magnets Fe and FeSn, at 1.7 and 2.6 times the measured."}, "notes": ["BoltzTraP2 interpolated the bands from 1024 irreducible k-points. The sums over the Fermi surface are at 300 K, without spin–orbit coupling. The plasma frequency is Drude's, unscreened. All electrons are taken to have one mean free path λ, which isn't calculated. Correlations that make electrons heavier are left out.", "The remaining notes are on the crystal's structure and ground state.", "r²SCAN puts the magnetic metals Cr, Fe and Co too low in energy beside many of their compounds, so one that has been made can seem unstable, most of all where that element is among its competing phases."], "values": {"plasma_frequency_eV": 4.28, "rms_fermi_velocity_1e5_m_per_s": 4.06, "resistivity_times_mean_free_path_1e-16_ohm_m2": 11.6, "lowest_plasma_frequency_eV": 2.75, "highest_plasma_frequency_eV": 5.82, "resistivity_times_mean_free_path_along_best_axis_1e-16_ohm_m2": 7.02, "resistivity_times_mean_free_path_along_worst_axis_1e-16_ohm_m2": 25.8}, "structure": {"cell": {"a": 4.01, "b": 7.58, "c": 5.202}, "sites": [["Sc", "4d", 0, 0.2966, 0], ["Co", "2a", 0, 0, 0.2767], ["Ni", "2a", 0, 0, 0.7339], ["Al", "2b", 0, 0.5, 0.5076]], "relaxed_in": "r²SCAN", "starting_structure": "a calculated one from the Open Quantum Materials Database"}, "ground_state": {"method": "r²SCAN", "program": "dft", "energy_above_hull_meV_per_atom": 32, "magnetic_order": "none"}, "notes_on_the_results": {"notes": ["The plasma frequency is 5.82 eV along a, 3.70 along b and 2.75 along c, with a root mean square of 4.28. On their own k-mesh, these sums have 0.67 states per eV and atom at the Fermi level.", "The resistivity times λ is 7.02 × 10⁻¹⁶ Ω m² along a, 12.9 along b and 25.8 along c, with a harmonic mean of 11.6."]}, "run_times": {"this_property": ["r²SCAN single point with band energies, 4 runs (5 atoms, 576 k-points): from 21 s (bands at 152 k-points) to 33 s (bands at 320 k-points) on 4 vCPUs (AMD EPYC), summing to 1.8 min.", "r²SCAN single point with band energies (5 atoms, 576 k-points, bands at 1,024 k-points): 12 s on 16 vCPUs (AMD EPYC).", "BoltzTraP2, band interpolation and Boltzmann transport, 3 runs (5 atoms, 4 bands): from 4 s (476 irreducible k-points) to 7 s (1,024 irreducible k-points) on 4 vCPUs (Intel Xeon), summing to 16 s.", "Together these used 11 vCPU-minutes."]}}